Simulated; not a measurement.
{"material": "amorphous Sb₅₂Se₂₁Te₁₄S₁₃", "family": "selector and phase-change alloys", "design": {"base": "Sb", "second": "Te", "second_percent": 14, "third": "Se", "third_percent": 21, "fourth": "S", "fourth_percent": 13}, "nominal_atomic_percent": {"S": 13.0, "Sb": 52.0, "Se": 21.0, "Te": 14.0}, "method": "One cell of this glass, which learned potentials quenched from the melt and DFT then relaxed. One cell's values scatter about the glass's. The melts were cooled under a load, which was chosen to bring six trial glasses near their measured densities. So fast a quench leaves more disorder than a real glass has, and the composition may really crystallise or unmix. VASP then calculated the cells in r²SCAN+rVV10 at one k-point, without spin. A learned potential proposes how the ions follow a strain or a field, and directions in which it slides are pinned. That can leave one cell's modulus a fifth too high. The moduli are Voigt's averages, an upper bound. Neighbours are counted within 0.4 Å of the sum of their covalent radii but not across four-membered rings, and their means are over the atoms. The mean bond length averages each kind of bond's median. The formation energy is from the elements' crystals and molecules, with no correction. The electrons' responses are plain r²SCAN's. The spectrum is of independent electrons on a finer mesh, with the empty bands raised by HSE06's shift. Tauc's line is fitted where α is 100,000 to 400,000 per cm. The index is at 1550 nm, from that spectrum alone. The index leaves out the defects' absorption, below the Tauc gap or under 0.25 eV in r²SCAN. A nearly gapless cell's index can be a fifth from the others'.", "check_against_measurements": {"summary": "Against measurements on chalcogenide films and glasses, this method's mean error, and its root-mean-square error in a change, were: density 3% low and 4% (32 cases, and 1 with no value); Young's modulus 14% low and 20% (32 cases); index 7% high and 11% (18 cases); dielectric constant κ 4% high and 24% (8 cases, and 2 with no value); Tauc gap 22% low and 29% (27 cases). Over amorphous materials of all sorts, they were 1% high and 2% for 50 bond lengths, and 1% high and 13% for 53 coordination numbers. Between like materials the Tauc gap did no better than predicting no change. There were too few cases to judge dielectric constant κ. No formation energy or thermal conductivity was compared.", "properties": {"density": {"bar": "met", "least_change_taken_as_resolved": "10%"}, "Young's modulus": {"bar": "missed, with an error in a change of 20%, against a bar of 13% and 44% for predicting no change", "least_change_taken_as_resolved": "22%"}, "refractive index": {"bar": "missed, with an error in a change of 11%, against a bar of 3.5% and 22% for predicting no change", "least_change_taken_as_resolved": "13%"}, "mean bond length": {"bar": "missed, with an error in a change of 2.7% among films, against a bar of 2% and 22% for predicting no change", "least_change_taken_as_resolved": "4%"}, "mean coordination number": {"bar": "missed, with an error in a change of 13% (15% among films), against a bar of 10% and 69% for predicting no change", "least_change_taken_as_resolved": "17%"}}, "failed": {"Tauc gap, between like materials": "an error in a change of 29%, against a bar of 9% and 24% for predicting no change"}}, "atoms_in_the_cell": {"S": 13, "Sb": 52, "Se": 21, "Te": 14}, "density_g_per_cm3": 5.437, "youngs_modulus_gpa": 21.217, "mean_coordination": 2.68, "mean_bond_length_angstrom": 2.742, "formation_energy_ev_per_atom": -0.072, "refractive_index": 4.565, "tauc_gap_ev": 0.699, "bulk_modulus_gpa": 18.658, "shear_modulus_gpa": 8.095, "hse06_gap_between_levels_at_gamma_ev": 0.903, "failures": ["It gave no response to a field. The electrons didn't reach self-consistency."], "structure_from_the_learned_potential": {"cubic_cell_side_angstrom": 14.491, "positions_angstrom": {"S": [[11.196, 6.597, 1.883], [4.994, 13.437, 12.873], [9.806, 13.638, 8.734], [1.759, 8.635, 2.864], [12.087, 0.786, 12.73], [2.962, 10.582, 0.022], [0.342, 12.032, 2.976], [12.41, 7.15, 11.317], [6.111, 3.21, 2.193], [6.838, 7.097, 3.882], [1.067, 1.421, 13.704], [10.958, 4.368, 13.517], [9.49, 5.33, 4.803]], "Sb": [[3.782, 2.432, 6.827], [5.255, 10.305, 1.849], [1.883, 11.18, 4.703], [1.885, 8.42, 0.384], [12.508, 6.244, 14.275], [8.563, 8.812, 9.47], [11.049, 5.009, 11.136], [5.72, 8.487, 10.093], [7.278, 8.443, 5.947], [2.428, 2.123, 10.061], [4.625, 3.094, 13.574], [7.432, 5.246, 1.274], [6.406, 13.356, 5.883], [1.721, 3.682, 12.442], [12.551, 10.315, 3.971], [4.466, 7.843, 3.48], [11.665, 13.092, 13.766], [10.132, 4.38, 2.614], [2.015, 12.757, 1.217], [11.556, 6.578, 5.396], [2.656, 4.878, 9.107], [3.78, 4.116, 2.328], [4.909, 0.957, 4.589], [14.377, 0.293, 11.902], [13.755, 2.393, 1.443], [0.812, 4.222, 4.437], [7.717, 12.807, 9.862], [9.843, 8.093, 13.11], [5.143, 1.984, 10.948], [4.257, 0.448, 0.193], [11.25, 1.084, 9.545], [6.86, 12.369, 14.095], [6.626, 14.416, 1.721], [9.716, 13.043, 2.592], [2.291, 6.504, 11.43], [6.832, 3.141, 4.746], [13.244, 7.423, 8.97], [0.095, 0.169, 5.231], [5.747, 4.531, 9.818], [8.818, 8.756, 2.618], [4.052, 11.778, 8.852], [5.576, 14.23, 8.501], [9.013, 0.331, 6.154], [14.225, 4.767, 8.414], [3.902, 7.769, 7.959], [12.343, 11.875, 7.681], [8.639, 1.572, 0.433], [8.81, 3.961, 8.575], [7.471, 3.702, 13.317], [5.098, 6.33, 11.989], [1.251, 10.517, 10.794], [13.855, 7.832, 2.993]], "Se": [[9.181, 2.373, 10.647], [2.073, 12.877, 10.052], [12.858, 3.347, 3.86], [4.041, 12.182, 3.178], [10.921, 6.664, 7.927], [10.561, 12.84, 5.012], [10.591, 9.03, 5.211], [11.955, 14.081, 1.673], [4.495, 6.344, 1.185], [13.495, 14.154, 7.84], [4.943, 10.721, 11.114], [6.698, 6.548, 7.57], [14.017, 10.385, 6.226], [7.376, 10.757, 3.482], [8.905, 1.698, 3.861], [1.044, 2.382, 6.453], [8.687, 6.497, 11.432], [2.249, 13.434, 5.986], [7.108, 2.356, 7.443], [7.796, 10.958, 8.032], [1.755, 9.3, 8.489]], "Te": [[0.035, 12.339, 13.462], [1.518, 1.232, 2.708], [12.977, 10.965, 10.318], [4.729, 9.707, 6.025], [7.416, 8.159, 0.103], [0.525, 6.642, 5.923], [11.112, 2.69, 7.24], [13.651, 9.189, 0.372], [9.283, 10.446, 11.675], [10.59, 10.62, 1.299], [0.503, 4.942, 0.791], [4.026, 4.853, 5.202], [8.822, 14.1, 12.885], [13.646, 3.444, 10.936]]}}, "structure_relaxed_by_dft": {"cubic_cell_side_angstrom": 14.602, "positions_angstrom": {"S": [[11.178, 6.789, 1.761], [4.891, 13.669, 13.088], [10.005, 13.707, 8.884], [1.642, 8.629, 2.855], [12.189, 0.541, 12.641], [2.954, 10.659, 0.076], [0.4, 12.109, 2.973], [12.498, 7.184, 11.394], [6.412, 3.486, 2.41], [6.753, 7.137, 3.911], [1.094, 1.316, 13.83], [10.972, 4.45, 13.686], [9.666, 5.527, 4.801]], "Sb": [[3.661, 2.593, 6.709], [5.273, 10.423, 1.894], [1.978, 11.252, 4.682], [1.852, 8.507, 0.382], [12.64, 6.159, 14.436], [8.567, 8.917, 9.492], [11.134, 5.102, 11.291], [5.75, 8.615, 10.25], [7.344, 8.423, 5.974], [2.558, 2.066, 10.332], [4.805, 3.238, 13.773], [7.748, 5.331, 1.369], [6.623, 13.678, 6.0], [1.734, 3.721, 12.565], [12.515, 10.539, 3.855], [4.405, 7.947, 3.52], [11.738, 12.95, 13.698], [10.354, 4.498, 2.645], [1.999, 12.863, 1.168], [11.533, 7.047, 5.393], [2.797, 4.672, 9.023], [4.006, 4.165, 2.361], [5.142, 1.152, 4.636], [14.595, 0.169, 12.001], [13.851, 2.105, 1.51], [0.567, 3.914, 4.467], [7.841, 12.983, 9.982], [9.691, 8.257, 13.251], [5.31, 1.968, 11.211], [4.297, 0.628, 0.323], [11.445, 0.985, 9.711], [6.769, 12.528, 14.214], [6.683, 14.584, 1.772], [9.809, 13.116, 2.456], [2.209, 6.477, 11.264], [6.994, 3.389, 5.048], [13.286, 7.254, 9.003], [0.127, 0.002, 5.129], [5.659, 4.543, 9.869], [8.682, 8.795, 2.452], [4.273, 11.988, 8.917], [5.733, 14.507, 8.646], [9.271, 0.455, 6.166], [14.022, 4.448, 8.532], [3.852, 7.921, 8.117], [12.363, 11.82, 7.644], [8.777, 1.56, 0.516], [9.06, 4.071, 8.825], [7.667, 3.701, 13.563], [4.979, 6.39, 12.042], [1.4, 10.548, 10.675], [13.76, 8.006, 2.881]], "Se": [[9.341, 2.297, 10.768], [2.167, 12.981, 10.054], [12.937, 2.594, 4.074], [4.047, 12.345, 3.189], [10.887, 7.037, 7.928], [10.818, 13.214, 4.806], [10.424, 9.42, 5.024], [12.097, 13.941, 1.484], [4.452, 6.433, 1.242], [13.388, 14.168, 7.728], [5.104, 10.926, 11.236], [6.887, 6.618, 7.743], [14.021, 10.426, 6.08], [7.376, 10.796, 3.533], [8.955, 1.948, 3.988], [1.024, 2.129, 6.554], [8.753, 6.577, 11.497], [2.299, 13.43, 6.067], [7.55, 2.375, 7.565], [7.81, 11.148, 8.141], [1.757, 9.486, 8.282]], "Te": [[0.039, 12.268, 13.476], [1.62, 1.157, 2.758], [13.21, 10.833, 10.214], [4.833, 9.74, 6.131], [7.176, 8.538, 14.514], [0.177, 6.221, 6.082], [11.565, 3.115, 7.547], [13.706, 9.283, 0.3], [9.519, 10.539, 11.633], [10.554, 10.615, 1.2], [0.193, 4.842, 1.315], [3.841, 5.02, 5.167], [8.881, 14.179, 13.104], [13.733, 3.343, 11.254]]}}, "run_times": ["melt and quench on a learned NEP in LAMMPS, and an anneal on PET-MAD-S 1.6, 6 runs (100 atoms): 1,055 to 1,164 s each on 4 vCPUs (AMD EPYC).", "r²SCAN+rVV10 relaxation in VASP, 5 runs (100 atoms): 486 to 1,254 s each on 16 vCPUs (AMD EPYC, Intel Xeon).", "r²SCAN response to a field in VASP, with no result, 2 runs: 5,669 to 9,150 s each on 16 vCPUs (AMD EPYC, Intel Xeon).", "r²SCAN+rVV10 elastic constants in VASP, 5 runs (100 atoms): 1,135 to 1,455 s each on 16 vCPUs (AMD EPYC, Intel Xeon).", "HSE06 levels in VASP, 3 runs (100 atoms): 215 to 236 s each on 16 vCPUs (AMD EPYC, Intel Xeon).", "r²SCAN optical spectrum in VASP, 3 runs (100 atoms): 554 to 963 s each on 16 vCPUs (AMD EPYC, Intel Xeon).", "r²SCAN response to a field in VASP (100 atoms): 10,015 s on 16 vCPUs (AMD EPYC)."]}